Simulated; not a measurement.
{"formula": "Ag2OF3", "space_group": "P-1", "property": "infrared spectrum", "method": {"name": "r²SCAN+rVV10, from the harmonic vibrations at Γ and the Born charges, with those charges from Berry phases, and with the electronic permittivity in HSE06", "program": "dft", "known_error": "In our tests of r²SCAN on 200 measured infrared and Raman lines of 41 crystals, half of the frequencies were within 1.6% and nine in ten within 7%, soft ones worst, but no intensity was compared with a measurement; none of those tests was on a magnet."}, "notes": ["In our tests HSE06's electronic permittivity was 5% below the measured one in MnO, and 7 to 25% below PBEsol+U's in four oxides.", "By symmetry, the optical modes are 18Ag, seen in Raman spectra alone; and 15Au, seen in infrared spectra alone.", "Only a few kinds of bond are examined in naming a mode's motion, so it may also stretch others.", "The lines are at their harmonic, transverse frequencies. Stability away from Γ wasn't calculated. Intensities are areas, averaged over directions and for a mole of the formula as it's written. A relative one has the largest as 100, and is null where symmetry forbids the line. Only the main shares of the kinetic energy are given.", "The remaining notes are on the crystal's structure and ground state.", "Without a U, the gap in r²SCAN+rVV10 of a compound with moments on an open d shell can be several times too narrow.", "r²SCAN+rVV10 can choose the wrong magnetic order, or give one to a crystal that really has none."], "caution": "Some of these results are doubtful; see the notes after them.", "values": {"infrared_active_lines": 15, "strongest_line_cm-1": 408, "its_intensity_km_per_mol": 394, "total_intensity_km_per_mol": 1120, "highest_polar_longitudinal_frequency_cm-1": 559, "lines": [{"frequency_cm-1": 51, "symmetry": "Ag", "relative_intensity": null, "raman_active": true, "kinetic_energy": "Ag 79%, F 21%"}, {"frequency_cm-1": 57, "symmetry": "Ag", "relative_intensity": null, "raman_active": true, "kinetic_energy": "Ag 76%, F 24%"}, {"frequency_cm-1": 67, "symmetry": "Au", "relative_intensity": 0, "raman_active": false, "kinetic_energy": "Ag 86%"}, {"frequency_cm-1": 80, "symmetry": "Ag", "relative_intensity": null, "raman_active": true, "kinetic_energy": "Ag 90%"}, {"frequency_cm-1": 90, "symmetry": "Au", "relative_intensity": 7, "raman_active": false, "kinetic_energy": "Ag 47%, O 29%, F 24%"}, {"frequency_cm-1": 91, "symmetry": "Ag", "relative_intensity": null, "raman_active": true, "kinetic_energy": "Ag 87%"}, {"frequency_cm-1": 93, "symmetry": "Au", "relative_intensity": 2, "raman_active": false, "kinetic_energy": "Ag 82%"}, {"frequency_cm-1": 96, "symmetry": "Ag", "relative_intensity": null, "raman_active": true, "kinetic_energy": "Ag 87%"}, {"frequency_cm-1": 106, "symmetry": "Au", "relative_intensity": 5, "raman_active": false, "kinetic_energy": "O 50%, Ag 33%, F 17%"}, {"frequency_cm-1": 106, "symmetry": "Ag", "relative_intensity": null, "raman_active": true, "kinetic_energy": "Ag 64%, F 32%"}, {"frequency_cm-1": 132, "symmetry": "Au", "relative_intensity": 4, "raman_active": false, "kinetic_energy": "F 81%"}, {"frequency_cm-1": 140, "symmetry": "Ag", "relative_intensity": null, "raman_active": true, "kinetic_energy": "F 73%, Ag 18%"}, {"frequency_cm-1": 143, "symmetry": "Au", "relative_intensity": 13, "raman_active": false, "kinetic_energy": "F 48%, O 36%, Ag 16%"}, {"frequency_cm-1": 160, "symmetry": "Au", "relative_intensity": 4, "raman_active": false, "kinetic_energy": "O 44%, F 41%, Ag 15%"}, {"frequency_cm-1": 162, "symmetry": "Ag", "relative_intensity": null, "raman_active": true, "kinetic_energy": "O 77%, F 19%", "motion": "turns O₂ groups"}, {"frequency_cm-1": 171, "symmetry": "Au", "relative_intensity": 3, "raman_active": false, "kinetic_energy": "F 91%"}, {"frequency_cm-1": 173, "symmetry": "Ag", "relative_intensity": null, "raman_active": true, "kinetic_energy": "F 89%"}, {"frequency_cm-1": 190, "symmetry": "Ag", "relative_intensity": null, "raman_active": true, "kinetic_energy": "F 87%"}, {"frequency_cm-1": 213, "symmetry": "Au", "relative_intensity": 4, "raman_active": false, "kinetic_energy": "F 74%, Ag 15%"}, {"frequency_cm-1": 218, "symmetry": "Au", "relative_intensity": 6, "raman_active": false, "kinetic_energy": "F 84%", "motion": "stretches Ag–F"}, {"frequency_cm-1": 224, "symmetry": "Ag", "relative_intensity": null, "raman_active": true, "kinetic_energy": "F 80%, Ag 19%"}, {"frequency_cm-1": 232, "symmetry": "Ag", "relative_intensity": null, "raman_active": true, "kinetic_energy": "F 84%", "motion": "stretches Ag–F"}, {"frequency_cm-1": 236, "symmetry": "Au", "relative_intensity": 7, "raman_active": false, "kinetic_energy": "O 56%, F 41%", "motion": "shifts O₂ groups"}, {"frequency_cm-1": 252, "symmetry": "Ag", "relative_intensity": null, "raman_active": true, "kinetic_energy": "F 91%", "motion": "stretches Ag–F"}, {"frequency_cm-1": 266, "symmetry": "Au", "relative_intensity": 14, "raman_active": false, "kinetic_energy": "F 61%, O 21%, Ag 18%", "motion": "stretches Ag–F"}, {"frequency_cm-1": 332, "symmetry": "Ag", "relative_intensity": null, "raman_active": true, "kinetic_energy": "O 93%", "motion": "turns O₂ groups"}, {"frequency_cm-1": 360, "symmetry": "Ag", "relative_intensity": null, "raman_active": true, "kinetic_energy": "F 96%", "motion": "stretches Ag–F"}, {"frequency_cm-1": 362, "symmetry": "Au", "relative_intensity": 21, "raman_active": false, "kinetic_energy": "F 95%", "motion": "stretches Ag–F"}, {"frequency_cm-1": 408, "symmetry": "Au", "relative_intensity": 100, "raman_active": false, "kinetic_energy": "F 77%, Ag 23%", "motion": "stretches Ag–F"}, {"frequency_cm-1": 422, "symmetry": "Ag", "relative_intensity": null, "raman_active": true, "kinetic_energy": "F 81%, Ag 19%", "motion": "stretches Ag–F"}, {"frequency_cm-1": 515, "symmetry": "Au", "relative_intensity": 93, "raman_active": false, "kinetic_energy": "F 86%", "motion": "stretches Ag–F"}, {"frequency_cm-1": 515, "symmetry": "Ag", "relative_intensity": null, "raman_active": true, "kinetic_energy": "F 86%", "motion": "stretches Ag–F"}, {"frequency_cm-1": 1398, "symmetry": "Ag", "relative_intensity": null, "raman_active": true, "kinetic_energy": "O 100%", "motion": "stretches O–O"}]}, "structure": {"cell": {"a": 4.157, "b": 6.611, "c": 6.631, "alpha": 110.39, "beta": 102.48, "gamma": 93.69}, "sites": [["Ag", "2i", 0.3666, 0.1317, 0.1747], ["Ag", "2i", 0.0621, 0.4214, 0.756], ["O", "2i", 0.3991, 0.9836, 0.5505], ["F", "2i", 0.0436, 0.1686, 0.8743], ["F", "2i", 0.4336, 0.5607, 0.2346], ["F", "2i", 0.0761, 0.7016, 0.6779]], "relaxed_in": "r²SCAN+rVV10", "starting_structure": "a calculated one from the Alexandria database"}, "ground_state": {"method": "r²SCAN+rVV10", "program": "dft", "energy_above_hull_meV_per_atom": 43, "magnetic_order": "antiferromagnetic"}, "notes_on_the_results": {"notes": ["The second strongest line, at 515 cm⁻¹, is 93% as strong as the strongest, so a small error could make them change places.", "The Born charges, as means over directions and each element's atoms, are 1.67 for Ag, 0.20 for O and −1.18 for F. A line's dipole needn't follow from the mean Born charges, since their principal values run from 0.37 to 2.92 for Ag, from −0.10 to 0.74 for O and from −2.48 to −0.52 for F.", "The remaining notes are on the crystal's structure and ground state.", "The crystal's relaxation moved far from the starting structure.", "The crystal's strongest bonds, judged by their lengths, formed layers before its relaxation, and now form a three-dimensional network."]}, "run_times": {"this_property": ["r²SCAN+rVV10 finite-difference Γ-point phonons with their ground state (24 atoms, 150 k-points, spin-polarised): 22 min on 16 vCPUs (AMD EPYC).", "r²SCAN+rVV10 single point with Berry-phase polarisation, 37 runs (24 atoms, 150 k-points, spin-polarised): 24 s to 1.8 min each on 16 vCPUs (AMD EPYC), summing to 45 min.", "HSE06 single point (24 atoms, 3×3×3 k-mesh, spin-polarised): 40 s on 16 vCPUs (AMD EPYC).", "HSE06 DFPT permittivity and Born charges with their ground state (24 atoms, 3×3×3 k-mesh, further k-points of its own for the field's response, spin-polarised): 13 min on 32 vCPUs (AMD EPYC).", "Together these used 25 vCPU-hours."]}}